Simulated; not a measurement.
{"formula": "CrCl3·6H2O", "space_group": "C2/c", "property": "band gap and magnetic moments under pressure", "method": {"name": "r²SCAN+U+rVV10 (U = 1 eV on Cr), from cells of slightly less and more volume with the shape and atoms relaxed, at 0 K", "program": "dft", "known_error": "In our tests of r²SCAN on nine mostly stiff crystals without moments, the gap's dE/d ln V was on average 1.0 eV from the measured one and its dE/dP 7 meV per GPa, though a soft crystal's error per GPa can be many times that, and those tests say nothing of a magnet's slopes."}, "notes": ["Its molecules, chains or layers are only weakly bound to one another, so the modulus, and any slope per GPa, is rough.", "The remaining notes are on the crystal's structure and ground state.", "In our tests on oxides, the gap in r²SCAN with a U missed measured ones by 0.5 eV on average, and was about as often too wide as too narrow.", "r²SCAN+U+rVV10 can choose the wrong magnetic order, or give one to a crystal that really has none."], "caution": "Some of these results are doubtful; see the notes after them.", "structure": {"cell": {"a": 12.068, "b": 6.496, "c": 11.562, "beta": 94.58}, "sites": [["Cr", "4c", 0.25, 0.25, 0], ["O", "8f", 0.1044, 0.1891, 0.0657], ["O", "8f", 0.0786, 0.2451, 0.5679], ["O", "8f", 0.1982, 0.4774, 0.4365], ["H", "8f", 0.0366, 0.2081, 0.0106], ["H", "8f", 0.0887, 0.2609, 0.1375], ["H", "8f", 0.0662, 0.31, 0.642], ["H", "8f", 0.1514, 0.4789, 0.3633], ["H", "8f", 0.1127, 0.1118, 0.5864], ["H", "8f", 0.1601, 0.3865, 0.4901], ["Cl", "4e", 0, 0.4439, 0.25], ["Cl", "8f", 0.1854, 0.0838, 0.8319]], "relaxed_in": "r²SCAN+U+rVV10 (U = 1 eV on Cr)", "starting_structure": "a calculated one from the Materials Cloud three-dimensional crystals database, as copied in the data set Massive Atomic Diversity"}, "values": {"gap_slope_with_pressure_meV_per_GPa": 16.9, "gap_slope_with_log_volume_eV": -0.36, "least_direct_gap_slope_with_log_volume_eV": -0.35, "log_moment_slope_with_log_volume": 0.02, "hydrostatic_bulk_modulus_GPa": 21.5}, "ground_state": {"method": "r²SCAN+U+rVV10", "program": "dft", "energy_above_hull_meV_per_atom": 0, "band_gap_eV": 3.32, "magnetic_order": "ferromagnetic", "kind_of_order_is_decided_in_this_method": false}, "notes_on_the_results": {"notes": ["With 2% less and more volume (steps of 0.02 in ln V), and the shape and atoms relaxed, in the same magnetic order, the pressure changes by +0.46 and −0.40 GPa, which is a bulk modulus of 21.5 GPa. Each 1% of volume changes a by 0.02%, b by 0.71% and c by 0.26%, and the angles too.", "The r²SCAN+U+rVV10 gap changes by +7 meV when squeezed and by −8 meV when stretched, so dE/d ln V is −0.36 eV and dE/dP is 16.9 meV per GPa.", "The gap stays direct, so the least direct gap has nearly the same slope.", "The integral of the spin density's size, which is 0.15 μB per atom, changes by −0.04% when squeezed and by +0.03% when stretched, so d ln m/d ln V is 0.02. The net moment doesn't change.", "A slope of under 1 eV in the volume is within the method's error, so even its sign is unsure.", "The remaining notes are on the crystal's structure and ground state.", "The magnetic order is undecided, since the lowest states are too close to rank with confidence.", "The gap depends on the order: in r²SCAN+U+rVV10 and on the same k-points, another state, with opposed spins and no net moment, has a gap that is 0.13 eV wider."]}, "run_times": {"this_property": ["r²SCAN+U+rVV10 relaxation in a fixed cell, 9 runs (44 atoms, 96 k-points, spin-polarised): from 27 s (1 step) to 91 s (5 steps) on 16 vCPUs, summing to 7.9 min.", "r²SCAN+U+rVV10 single point with band energies, 3 runs (44 atoms, 96 k-points, bands at 32 k-points, spin-polarised): 28 to 31 s each on 16 vCPUs, summing to 88 s.", "Together these used 2.5 vCPU-hours."]}}